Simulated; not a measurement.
{"formula": "La2Rh3Sn5", "space_group": "Ibam", "property": "surface energy and work function", "of": {"face": "(1 1 0)", "terminations": ["RhSn, with 2 Sn at 0.23 Å beneath it as cut", "La, with Rh at 0.46 Å beneath it as cut"]}, "method": {"name": "r²SCAN on a slab", "program": "dft", "known_error": "In our r²SCAN tests on four faces of Fe and Ni, work functions were 0.25 to 1.0 eV too low, and Fe's mean surface energy matched measurement; other magnets' are untested."}, "notes": ["The slab was started in the crystal's magnetic order, and no other was tried at the face.", "The surface stress is rough: in our test on one face of a metal, it went from 0.8 to 1.9 N/m with the mesh and the thickness.", "The cut breaks 18.3 La–Sn (3.20 to 3.54 Å) and 9.2 Rh–Sn (2.58 to 2.69 Å) bonds per nm², for the two new faces together.", "The slab's two sides differ, so its energy and stress are their means, and any pair of numbers is in the order of the terminations.", "The slab is bare and stoichiometric. A learned potential (PET-OMat) chose its cut and starting positions, from which r²SCAN relaxed it, with its middle held. A reconstruction may have been missed, and no other thickness was tried.", "The values leave out spin–orbit coupling."], "caution": "The crystal's structure or ground state is in some doubt; see the notes after the results.", "values": {"mean_surface_energy_J_per_m2": 1.2, "work_function_eV": [4.39, 3.41], "mean_tensile_surface_stress_averaged_over_directions_N_per_m": 1.7, "outer_atoms_move_out_from_slab_middle_A": [{"Sn": 0.06, "Rh": -0.57}, {"La": -0.15}]}, "structure": {"cell": {"a": 10.927, "b": 12.909, "c": 6.456}, "sites": [["La", "8j", 0.2295, 0.3579, 0], ["Rh", "4a", 0, 0, 0.25], ["Rh", "8j", 0.1075, 0.6399, 0], ["Sn", "4b", 0.5, 0, 0.25], ["Sn", "8g", 0, 0.225, 0.25], ["Sn", "8j", 0.1642, 0.0891, 0]], "relaxed_in": "r²SCAN", "starting_structure": "a measured one from the Crystallography Open Database", "slab": {"atoms": 40, "thickness_A": 16.7, "surface_cell": {"a": 6.46, "b": 9.05, "gamma": 110.9}}}, "ground_state": {"method": "r²SCAN", "program": "dft", "energy_above_hull_meV_per_atom": 0, "magnetic_order": "antiferromagnetic", "kind_of_order_is_decided_in_this_method": false}, "notes_on_the_results": {"notes": ["Another cut of this face gives 1.14 J/m², as the mean of its two sides.", "Another cut of this face gives 1.15 J/m².", "The remaining notes are on the crystal's structure and ground state.", "Learned potentials relaxed some other structures of this formula and put them higher, and DFT didn't calculate them, so one may still be lower.", "The magnetic order is undecided, since the lowest states are too close to rank with confidence. DFT often gives a metal weak moments that the real one lacks, so this one's may not be real."]}, "run_times": {"this_property": ["The learned potential PET-OMat, first guess at the structure, which DFT may not use (40 atoms): 12 s on 4 vCPUs (Intel Xeon).", "The learned potential PET-OMat, screening and relaxations of candidate slabs, 3 runs (at most 96 atoms): from 78 s (1 face) to 3.5 min (7 faces) on 16 vCPUs (AMD EPYC), summing to 7.2 min.", "r²SCAN relaxation in a fixed cell, 7 runs (spin-polarised, cell with vacuum): from 5.4 min (80 atoms, 8 k-points, 6 steps) to 16 min (80 atoms, 12 k-points, 8 steps) on 16 vCPUs, summing to 58 min.", "r²SCAN single point, 9 runs: from 3.2 min (40 atoms, 216 k-points, spin-polarised) to 16 min (80 atoms, 30 k-points, spin-polarised, cell with vacuum) on 16 vCPUs, summing to 66 min.", "r²SCAN single point (80 atoms, 120 k-points, spin-polarised): 3.9 min on 32 vCPUs (AMD EPYC).", "Together these used 37 vCPU-hours.", "These runs were for 5 cuts of its faces together."]}}